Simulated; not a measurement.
{"material": "amorphous Si₀.₈Al₀.₂O₁.₉ on monolayer MoSe₂", "family": "amorphous insulators on monolayer channels", "design": {"channel": "MoSe2", "host": "Si", "guest": "Al", "share": 0.2, "nitrogen": 0}, "what": "one periodic stack of amorphous Si₀.₈Al₀.₂O₁.₉ and monolayer MoSe₂, with two interfaces", "formula": "Al10Mo12H8O99Se24Si40", "method": "A stack is periodic, with one perfect trigonal prismatic sheet of 12 formula units between the two faces of a film of the insulator. The film was melted and quenched alone by the learned potential PET-MAD, with every mass set to 25 u, and four hydrogens on each face, which extra anions balance (two H₂O in an oxide). Restraints kept it within 21 Å, the anions apart, and each hydrogen on an anion near its face. That potential, with D3's dispersion, laid the sheet on the film and set the stack's height. Then r²SCAN+rVV10 relaxed its atoms for up to about eight steps at Γ, and r²SCAN at one other k-point lined up the sheet and the film's middle by the potentials at their atoms. The insulator's edges are medians over 6 cells of the glass alone, which PET-MAD quenched and r²SCAN relaxed. They are from PBE0 with 1/ε∞ of exact exchange, in one snapshot of PET-MAD's zero-point and 300 K vibrations. The sheet is cut from the 2H crystal, as r²SCAN+rVV10 relaxes that. Its edges are the free sheet's in HSE06, each moved as spin–orbit coupling moves r²SCAN's. The code is our DFT code, but for the crystal, the spin–orbit shifts and the glass's ε∞, which are VASP's.", "check_against_measurements": {"summary": "This method failed its check, against 20 barriers for holes by photoemission on MoS₂ and WS₂ of one or more layers. A change of insulator was 1.31 eV off (root mean square), where 0.5 was allowed and predicting no change gives 1.28. The values were 1.0 eV off, and the worst, one each of TiO₂ and ZnO, 2.5 eV. Three changes of channel on silica were 0.95 eV off, against 0.57. Six conduction edges by internal photoemission were from 0.4 eV too low to 1.4 eV too high. These figures are from before hydrogen was tethered to the anions in the melt. The channel's gap, which the barrier for electrons subtracts, is unchecked, as are the density, the permittivity and the bonds.", "properties": {}}, "caveats": ["The barriers rest on the dipoles of the film's faces, which the potential and the assumed amount of hydrogen set, and the standard errors leave that out. The potential feels no long-range field, and nothing keeps a film unpolarised. So a stack's barriers are for the film's middle, between faces whose own can differ by 2 eV. An insulator that is grown on a sheet may meet it quite differently, and its screening of the sheet's gap isn't included.", "A stack has a gap if r²SCAN gives it over 0.3 eV at its one k-point. The others are averaged in, and the mean is unsound if they are the majority.", "By our own rule, a cell is partly crystallised if its cations' strongest Bragg peak is over half a perfect crystal's. Glassy ones have 0.15 to 0.4 of it, and some lie between.", "The hybrid's gaps of these glasses can miss those of real films by about 2 eV either way. Silica's is 9.9 eV against a measured 8.9 (Afanas'ev and Stesmans, 2000).", "The quick quench leaves defects in some films, such as molecules of water, or silicon with under four anions."], "this_stack": {"electron_barrier_ev": 2.176, "hole_barrier_ev": 5.002, "r2scan_gap_at_one_k_point_ev": 1.986}, "mean_of_all_stacks": {"electron_barrier_ev": 2.297, "hole_barrier_ev": 4.881, "percent_with_a_gap": 100.0}, "partly_crystallised": false, "strongest_bragg_peak_of_the_cations": 0.205, "closest_pair_across_without_hydrogen": {"atoms": "Se–O", "angstrom": 2.76}, "hydrogens_on_no_anion": 0, "oxygens_with_two_or_more_hydrogens": 2, "silicons_with_under_four_anions": 1, "quench_ps": 13.8, "structure_from_learned_potential": {"lattice_angstrom": [[11.46, 0.0, 0.0], [-5.73, 9.924, 0.0], [0.0, 0.0, 26.514]], "sites_fractional": [["Mo", 0.1727, 0.6669, 0.0642], ["Se", 0.8403, 0.3357, 0.0008], ["Se", 0.8376, 0.3328, 0.1257], ["Mo", 0.3384, 0.9997, 0.0637], ["Se", 0.0059, 0.6682, 0.0021], ["Se", 0.0053, 0.6663, 0.1265], ["Mo", 0.1706, 0.1662, 0.0645], ["Se", 0.8396, 0.8339, 0.0021], ["Se", 0.8379, 0.8345, 0.1268], ["Mo", 0.3386, 0.5014, 0.0632], ["Se", 0.0054, 0.1673, 0.0017], ["Se", 0.0047, 0.1682, 0.1266], ["Mo", 0.5057, 0.8349, 0.0641], ["Se", 0.1722, 0.5011, 0.0011], ["Se", 0.1729, 0.5001, 0.1264], ["Mo", 0.5056, 0.3327, 0.063], ["Se", 0.1704, 0.9998, 0.0021], ["Se", 0.1733, 0.0014, 0.1271], ["Mo", 0.6723, 0.6674, 0.0641], ["Se", 0.3361, 0.3312, 0.0019], ["Se", 0.3401, 0.3358, 0.1245], ["Mo", 0.8387, 0.0009, 0.0641], ["Se", 0.5066, 0.6695, 0.002], ["Se", 0.505, 0.6672, 0.1262], ["Mo", 0.6731, 0.1665, 0.0623], ["Se", 0.3386, 0.8334, 0.0014], ["Se", 0.3391, 0.8343, 0.1266], ["Mo", 0.8385, 0.5003, 0.0638], ["Se", 0.5042, 0.1656, 0.0003], ["Se", 0.5081, 0.1662, 0.1241], ["Mo", 0.0054, 0.8342, 0.0649], ["Se", 0.6722, 0.5011, 0.0012], ["Se", 0.6705, 0.4987, 0.1261], ["Mo", 0.0058, 0.3347, 0.0639], ["Se", 0.6724, 0.9987, 0.0007], ["Se", 0.6722, 0.002, 0.126], ["O", 0.7989, 0.9615, 0.8263], ["Si", 0.0054, 0.0458, 0.4786], ["Si", 0.8787, 0.5254, 0.3722], ["Si", 0.7551, 0.9791, 0.7657], ["Al", 0.8112, 0.3511, 0.2683], ["Si", 0.1621, 0.646, 0.6725], ["O", 0.4336, 0.4898, 0.8154], ["Si", 0.4968, 0.2661, 0.2599], ["O", 0.686, 0.5638, 0.7358], ["Si", 0.2773, 0.0615, 0.6367], ["O", 0.4025, 0.2167, 0.2098], ["O", 0.8367, 0.2417, 0.4104], ["O", 0.8055, 0.2038, 0.5179], ["Si", 0.75, 0.4785, 0.7538], ["O", 0.1852, 0.2758, 0.6084], ["O", 0.1661, 0.7884, 0.5445], ["O", 0.9693, 0.5265, 0.4184], ["Si", 0.0432, 0.5503, 0.778], ["O", 0.3741, 0.9428, 0.7411], ["O", 0.9325, 0.0606, 0.6204], ["O", 0.4977, 0.4153, 0.3716], ["O", 0.1135, 0.0118, 0.4559], ["O", 0.754, 0.5334, 0.3958], ["O", 0.986, 0.3976, 0.7986], ["Al", 0.702, 0.2266, 0.3738], ["Si", 0.2692, 0.5255, 0.3556], ["Al", 0.3216, 0.3622, 0.7766], ["O", 0.3741, 0.0036, 0.6212], ["O", 0.1354, 0.0202, 0.3122], ["O", 0.6335, 0.7051, 0.8612], ["O", 0.2152, 0.2842, 0.2352], ["Si", 0.2778, 0.8172, 0.4992], ["O", 0.8722, 0.2187, 0.6713], ["O", 0.3024, 0.1014, 0.3907], ["O", 0.4362, 0.4895, 0.6319], ["O", 0.6028, 0.738, 0.4981], ["O", 0.8707, 0.1489, 0.7705], ["Si", 0.4048, 0.3338, 0.4901], ["O", 0.5063, 0.7255, 0.5951], ["O", 0.3315, 0.5637, 0.5137], ["Si", 0.0692, 0.5444, 0.4644], ["Si", 0.8722, 0.1182, 0.2764], ["Al", 0.9883, 0.2492, 0.3848], ["O", 0.6132, 0.9807, 0.7672], ["O", 0.408, 0.1534, 0.3024], ["O", 0.6055, 0.1965, 0.6613], ["Si", 0.5088, 0.2641, 0.8123], ["O", 0.6072, 0.2744, 0.4087], ["O", 0.3733, 0.6462, 0.8674], ["Si", 0.3467, 0.3516, 0.6042], ["O", 0.8624, 0.8707, 0.3283], ["O", 0.1431, 0.2789, 0.7953], ["O", 0.8806, 0.7775, 0.8231], ["Si", 0.7796, 0.4889, 0.5783], ["O", 0.4134, 0.8379, 0.5233], ["O", 0.9137, 0.5391, 0.2447], ["O", 0.232, 0.0335, 0.6952], ["O", 0.616, 0.0869, 0.337], ["Si", 0.2728, 0.4813, 0.4633], ["Si", 0.7098, 0.7863, 0.3508], ["O", 0.1648, 0.6472, 0.8154], ["O", 0.515, 0.4127, 0.2742], ["O", 0.9227, 0.5976, 0.7794], ["O", 0.6448, 0.2855, 0.2511], ["O", 0.1665, 0.7343, 0.2636], ["Si", 0.596, 0.9563, 0.3072], ["O", 0.3821, 0.2339, 0.6308], ["O", 0.6923, 0.9712, 0.4507], ["O", 0.6726, 0.0112, 0.6246], ["O", 0.3403, 0.5607, 0.4107], ["Si", 0.3759, 0.6063, 0.7171], ["O", 0.801, 0.4131, 0.713], ["O", 0.1238, 0.3914, 0.3583], ["O", 0.3019, 0.6481, 0.674], ["O", 0.2822, 0.0066, 0.8858], ["O", 0.586, 0.1781, 0.5682], ["O", 0.1231, 0.8599, 0.7749], ["O", 0.8164, 0.3848, 0.3361], ["O", 0.0779, 0.5472, 0.7197], ["O", 0.5284, 0.6784, 0.695], ["O", 0.2722, 0.8989, 0.3374], ["O", 0.4439, 0.8692, 0.2825], ["O", 0.1093, 0.4277, 0.4587], ["O", 0.6358, 0.6437, 0.3209], ["O", 0.3929, 0.2579, 0.776], ["Si", 0.504, 0.4957, 0.3211], ["Si", 0.7133, 0.8438, 0.4618], ["O", 0.3793, 0.6852, 0.7683], ["O", 0.9754, 0.1459, 0.442], ["O", 0.9796, 0.8084, 0.2578], ["O", 0.5506, 0.4321, 0.4657], ["Si", 0.2247, 0.9078, 0.7256], ["Si", 0.815, 0.064, 0.6543], ["O", 0.4016, 0.8707, 0.8309], ["Si", 0.2705, 0.0571, 0.4487], ["O", 0.2024, 0.69, 0.4601], ["Si", 0.0737, 0.1201, 0.5916], ["Si", 0.5506, 0.6523, 0.6342], ["O", 0.6172, 0.8545, 0.343], ["O", 0.9609, 0.0467, 0.2542], ["O", 0.2998, 0.9404, 0.4643], ["Si", 0.0118, 0.6919, 0.2755], ["O", 0.7074, 0.7024, 0.6417], ["O", 0.2628, 0.6572, 0.3362], ["Al", 0.4673, 0.72, 0.5321], ["O", 0.891, 0.2597, 0.2537], ["Al", 0.546, 0.049, 0.6187], ["O", 0.7197, 0.7696, 0.4102], ["O", 0.7412, 0.409, 0.5238], ["Si", 0.4825, 0.9836, 0.7865], ["O", 0.9086, 0.6358, 0.5797], ["O", 0.4607, 0.4943, 0.9132], ["Si", 0.475, 0.5826, 0.8635], ["Si", 0.9843, 0.9386, 0.2885], ["O", 0.1672, 0.7857, 0.6854], ["O", 0.3067, 0.4476, 0.7249], ["O", 0.0136, 0.5333, 0.5216], ["O", 0.1496, 0.0328, 0.6026], ["Si", 0.7509, 0.8023, 0.8233], ["Si", 0.603, 0.4119, 0.4115], ["Si", 0.3287, 0.7087, 0.8216], ["O", 0.3666, 0.1794, 0.4853], ["Si", 0.2799, 0.0443, 0.3342], ["Si", 0.9589, 0.7683, 0.7733], ["O", 0.6638, 0.3824, 0.7996], ["O", 0.3651, 0.5013, 0.3159], ["O", 0.2845, 0.3458, 0.4635], ["Si", 0.2919, 0.79, 0.3052], ["O", 0.791, 0.9717, 0.7046], ["Al", 0.8132, 0.1337, 0.461], ["O", 0.8652, 0.9096, 0.4871], ["Si", 0.7404, 0.2758, 0.5464], ["O", 0.9134, 0.1401, 0.3347], ["O", 0.648, 0.4467, 0.6108], ["O", 0.9663, 0.6467, 0.333], ["O", 0.6972, 0.7969, 0.7653], ["O", 0.48, 0.2791, 0.8721], ["Al", 0.7841, 0.3014, 0.6671], ["Si", 0.0533, 0.6452, 0.5661], ["Al", 0.5504, 0.2747, 0.6177], ["O", 0.0963, 0.599, 0.6174], ["O", 0.7144, 0.0059, 0.2647], ["O", 0.8197, 0.3674, 0.6008], ["O", 0.5169, 0.1266, 0.8084], ["Si", 0.0054, 0.2715, 0.7866], ["O", 0.0563, 0.1246, 0.5317], ["O", 0.9069, 0.7916, 0.7216], ["O", 0.4105, 0.3633, 0.5496], ["Al", 0.7294, 0.7225, 0.7081], ["H", 0.3269, 0.2332, 0.2157], ["H", 0.2454, 0.3465, 0.2632], ["H", 0.926, 0.5486, 0.2079], ["H", 0.1303, 0.2066, 0.245], ["H", 0.2105, 0.9838, 0.862], ["H", 0.4124, 0.1906, 0.8849], ["H", 0.4655, 0.4143, 0.9034], ["H", 0.3256, 0.9579, 0.8736]]}, "structure_after_r2scan": {"lattice_angstrom": [[11.46, 0.0, 0.0], [-5.73, 9.924, 0.0], [0.0, 0.0, 26.514]], "sites_fractional": [["Mo", 0.1799, 0.6747, 0.0653], ["Se", 0.8478, 0.3433, 0.0018], ["Se", 0.8454, 0.3414, 0.1272], ["Mo", 0.3457, 0.0081, 0.065], ["Se", 0.013, 0.6762, 0.0029], ["Se", 0.0123, 0.6737, 0.1279], ["Mo", 0.1783, 0.1743, 0.0663], ["Se", 0.8465, 0.8417, 0.0027], ["Se", 0.8446, 0.8416, 0.1283], ["Mo", 0.3461, 0.5095, 0.0644], ["Se", 0.0131, 0.175, 0.0029], ["Se", 0.0114, 0.1756, 0.1282], ["Mo", 0.5132, 0.8429, 0.0653], ["Se", 0.1797, 0.5091, 0.0019], ["Se", 0.1804, 0.5084, 0.128], ["Mo", 0.5133, 0.341, 0.0644], ["Se", 0.1776, 0.0083, 0.0034], ["Se", 0.1798, 0.0082, 0.1287], ["Mo", 0.6792, 0.6749, 0.0651], ["Se", 0.3428, 0.3383, 0.0032], ["Se", 0.3485, 0.345, 0.1264], ["Mo", 0.8456, 0.0082, 0.0653], ["Se", 0.5135, 0.6775, 0.0027], ["Se", 0.5125, 0.6754, 0.1278], ["Mo", 0.6809, 0.1746, 0.0636], ["Se", 0.3459, 0.8416, 0.0024], ["Se", 0.3463, 0.8422, 0.1281], ["Mo", 0.8451, 0.5083, 0.0648], ["Se", 0.5122, 0.1736, 0.0015], ["Se", 0.5165, 0.1744, 0.1258], ["Mo", 0.012, 0.842, 0.066], ["Se", 0.6793, 0.5088, 0.0019], ["Se", 0.678, 0.5072, 0.1277], ["Mo", 0.0137, 0.3429, 0.065], ["Se", 0.6799, 0.007, 0.0017], ["Se", 0.6797, 0.0097, 0.1277], ["O", 0.7965, 0.9631, 0.826], ["Si", 0.0019, 0.0412, 0.4789], ["Si", 0.875, 0.519, 0.3712], ["Si", 0.7543, 0.9807, 0.7652], ["Al", 0.8072, 0.3446, 0.267], ["Si", 0.1614, 0.647, 0.6713], ["O", 0.4365, 0.4949, 0.8138], ["Si", 0.4914, 0.259, 0.2598], ["O", 0.6871, 0.5691, 0.7351], ["Si", 0.2757, 0.0646, 0.637], ["O", 0.3957, 0.2062, 0.2106], ["O", 0.8331, 0.2345, 0.4092], ["O", 0.8006, 0.2028, 0.5163], ["Si", 0.7497, 0.4819, 0.7523], ["O", 0.1841, 0.2789, 0.607], ["O", 0.1656, 0.7867, 0.5427], ["O", 0.9645, 0.5188, 0.4179], ["Si", 0.0423, 0.5524, 0.7772], ["O", 0.375, 0.9452, 0.7393], ["O", 0.9321, 0.0644, 0.6203], ["O", 0.4926, 0.4083, 0.3717], ["O", 0.1102, 0.0054, 0.458], ["O", 0.7502, 0.527, 0.395], ["O", 0.9829, 0.3985, 0.7969], ["Al", 0.6985, 0.2207, 0.3726], ["Si", 0.2652, 0.5201, 0.3564], ["Al", 0.3235, 0.3663, 0.776], ["O", 0.3731, 0.0077, 0.6211], ["O", 0.1313, 0.0129, 0.3107], ["O", 0.6335, 0.7067, 0.8606], ["O", 0.2103, 0.2772, 0.235], ["Si", 0.2754, 0.8128, 0.4969], ["O", 0.8704, 0.2205, 0.6715], ["O", 0.2927, 0.0971, 0.39], ["O", 0.4367, 0.493, 0.6298], ["O", 0.5998, 0.7304, 0.4974], ["O", 0.8752, 0.149, 0.7695], ["Si", 0.4029, 0.328, 0.4898], ["O", 0.5077, 0.7297, 0.594], ["O", 0.3291, 0.5579, 0.5148], ["Si", 0.0654, 0.539, 0.4637], ["Si", 0.867, 0.1095, 0.2756], ["Al", 0.9834, 0.2404, 0.3834], ["O", 0.6141, 0.9857, 0.7661], ["O", 0.4054, 0.1476, 0.3034], ["O", 0.6044, 0.1997, 0.6609], ["Si", 0.5096, 0.2675, 0.8111], ["O", 0.6041, 0.268, 0.4082], ["O", 0.3738, 0.649, 0.8659], ["Si", 0.3458, 0.3534, 0.6035], ["O", 0.8595, 0.8631, 0.3276], ["O", 0.1458, 0.2857, 0.7949], ["O", 0.8808, 0.7807, 0.8218], ["Si", 0.7788, 0.4898, 0.5773], ["O", 0.4112, 0.833, 0.5205], ["O", 0.9109, 0.5315, 0.2446], ["O", 0.229, 0.0345, 0.6953], ["O", 0.6129, 0.0788, 0.3373], ["Si", 0.2688, 0.4753, 0.4643], ["Si", 0.7078, 0.7796, 0.3504], ["O", 0.1639, 0.6477, 0.8146], ["O", 0.5077, 0.4051, 0.2741], ["O", 0.9219, 0.5997, 0.7783], ["O", 0.6402, 0.2798, 0.2521], ["O", 0.1635, 0.7286, 0.2643], ["Si", 0.5918, 0.948, 0.3073], ["O", 0.3802, 0.2369, 0.6321], ["O", 0.6896, 0.9654, 0.4512], ["O", 0.6721, 0.0153, 0.624], ["O", 0.3362, 0.5546, 0.4118], ["Si", 0.3754, 0.6085, 0.7159], ["O", 0.8013, 0.419, 0.7106], ["O", 0.1199, 0.3851, 0.3594], ["O", 0.3008, 0.6482, 0.6722], ["O", 0.3125, 0.019, 0.8942], ["O", 0.5831, 0.1794, 0.5679], ["O", 0.1231, 0.858, 0.7736], ["O", 0.813, 0.3785, 0.3354], ["O", 0.078, 0.5498, 0.7189], ["O", 0.5283, 0.6817, 0.6939], ["O", 0.2685, 0.8935, 0.3385], ["O", 0.439, 0.8604, 0.2836], ["O", 0.1059, 0.4224, 0.4602], ["O", 0.633, 0.636, 0.3213], ["O", 0.3959, 0.2632, 0.774], ["Si", 0.4993, 0.4891, 0.321], ["Si", 0.7112, 0.8383, 0.4616], ["O", 0.3775, 0.688, 0.7667], ["O", 0.9716, 0.1395, 0.4416], ["O", 0.9746, 0.8002, 0.2569], ["O", 0.5481, 0.426, 0.4653], ["Si", 0.2245, 0.9084, 0.7246], ["Si", 0.8138, 0.0663, 0.6541], ["O", 0.4008, 0.8729, 0.8293], ["Si", 0.2665, 0.0521, 0.448], ["O", 0.1985, 0.6845, 0.4586], ["Si", 0.0723, 0.1224, 0.5911], ["Si", 0.5514, 0.6561, 0.6332], ["O", 0.6144, 0.847, 0.3432], ["O", 0.9553, 0.0382, 0.2532], ["O", 0.2979, 0.9357, 0.4617], ["Si", 0.0078, 0.6847, 0.2746], ["O", 0.7081, 0.7063, 0.641], ["O", 0.2562, 0.6508, 0.3379], ["Al", 0.4651, 0.7162, 0.5311], ["O", 0.8859, 0.2517, 0.2541], ["Al", 0.5445, 0.0519, 0.6191], ["O", 0.7201, 0.7656, 0.4101], ["O", 0.7387, 0.4097, 0.5229], ["Si", 0.482, 0.9864, 0.7854], ["O", 0.9079, 0.6366, 0.5784], ["O", 0.4572, 0.4964, 0.9126], ["Si", 0.4749, 0.5848, 0.8629], ["Si", 0.98, 0.9308, 0.287], ["O", 0.1691, 0.7883, 0.6834], ["O", 0.3079, 0.45, 0.7236], ["O", 0.0107, 0.531, 0.5209], ["O", 0.1489, 0.0362, 0.6025], ["Si", 0.7506, 0.8046, 0.8231], ["Si", 0.5995, 0.4054, 0.4107], ["Si", 0.3284, 0.7108, 0.8205], ["O", 0.3642, 0.1735, 0.4848], ["Si", 0.2751, 0.0383, 0.3337], ["Si", 0.959, 0.7707, 0.7722], ["O", 0.6653, 0.3846, 0.7978], ["O", 0.3619, 0.4975, 0.3169], ["O", 0.2811, 0.34, 0.4647], ["Si", 0.287, 0.7836, 0.3062], ["O", 0.7886, 0.9717, 0.7036], ["Al", 0.8095, 0.1288, 0.4604], ["O", 0.8621, 0.9045, 0.4878], ["Si", 0.7367, 0.2755, 0.5452], ["O", 0.9097, 0.1304, 0.3341], ["O", 0.6484, 0.4489, 0.6103], ["O", 0.9631, 0.6409, 0.3325], ["O", 0.6974, 0.7998, 0.7647], ["O", 0.4827, 0.2853, 0.8705], ["Al", 0.7831, 0.3035, 0.6664], ["Si", 0.0521, 0.6444, 0.5648], ["Al", 0.5481, 0.2773, 0.6174], ["O", 0.0937, 0.5984, 0.6165], ["O", 0.7092, 0.9969, 0.2646], ["O", 0.8178, 0.3669, 0.5996], ["O", 0.5158, 0.129, 0.8073], ["Si", 0.0067, 0.2745, 0.7861], ["O", 0.0513, 0.1233, 0.5315], ["O", 0.9079, 0.7958, 0.7206], ["O", 0.4108, 0.3568, 0.5496], ["Al", 0.7306, 0.7275, 0.7073], ["H", 0.3217, 0.2257, 0.2157], ["H", 0.2382, 0.3395, 0.263], ["H", 0.921, 0.5402, 0.2077], ["H", 0.1241, 0.2, 0.2438], ["H", 0.217, 0.9783, 0.8892], ["H", 0.425, 0.197, 0.886], ["H", 0.4652, 0.4178, 0.9038], ["H", 0.3393, 0.9615, 0.877]]}, "definitions": "The barrier for holes is the channel's valence edge less the insulator's, and that for electrons is the insulator's conduction edge less the channel's. By our own rule, the glass's valence edge passes over one filled level for every 20 anions, which in oxides usually puts it 0.2 to 0.7 eV under the highest, and with nitrogen can put it further. Its conduction edge passes over up to as many empty levels that are spread over fewer than ten atoms.", "run_times": ["r²SCAN and HSE06 on the channel in our DFT code, 2 runs (3 to 12 atoms): 10 to 58 s each on 16 vCPUs (AMD EPYC).", "melt, quench and vibrations of the glass with PET-MAD, 6 runs (116 atoms): 2,184 to 2,346 s each on 4 vCPUs (AMD EPYC).", "r²SCAN relaxation of the glass in our DFT code, 6 runs (116 atoms): 107 to 225 s each on 16 vCPUs (AMD EPYC, Intel Xeon).", "levels of the glass in our DFT code, once with HSE06 and twice with dielectric-dependent PBE0, 6 runs (116 atoms): 189 to 423 s each on 16 vCPUs (AMD EPYC).", "melt and quench of the film with PET-MAD, 16 runs (157 atoms): 2,177 to 3,056 s each on 4 vCPUs (AMD EPYC).", "relaxation of the sheet on the film with PET-MAD and D3, 16 runs (193 atoms): 630 to 1,792 s each on 4 vCPUs (AMD EPYC).", "r²SCAN+rVV10 relaxation of the stack in our DFT code, 16 runs (193 atoms): 75 to 249 s each on 16 vCPUs (AMD EPYC, Intel Xeon)."]}